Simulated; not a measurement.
{"formula": "PrCuO2", "space_group": "R-3m", "property": "Seebeck coefficient against doping and temperature", "of": {"carriers": "holes"}, "method": {"name": "Boltzmann equation at a constant relaxation time, on HSE06's bands without spin–orbit coupling", "program": "Our DFT code and BoltzTraP2 26.3.1", "known_error": "In our only tests with gaps over 1 eV in r²SCAN, on three oxides and TiCoSb, whose gaps reach 2.2 eV, it fell short of all 14 measured coefficients, typically by a third. Those tests were with spin–orbit coupling. Our tests had bands that were fitted to HSE06's levels at fewer k-points."}, "notes": ["Each mass is that of one parabolic band with as many holes and the same conductivity or Seebeck coefficient.", "The values without an axis are for grains of all orientations side by side.", "While one sign of carrier conducts, the coefficient depends on how the relaxation time changes with energy, and not on its length. The second set of values has scattering in proportion to the density of states, which in doped crystals missed measurements by more, nearly always falling short, and sometimes had the wrong sign.", "Doping only moves the Fermi level in the static crystal's bands, which is crude at 10²¹ per cm³. Phonon drag and polarons are left out, and whether the crystal can be so doped or so heated isn't calculated.", "The remaining notes are on the crystal's structure and ground state.", "Pr is calculated as trivalent, with its 4f electrons held in the core, so their moment and levels are left out. Its PAW file is pslibrary's, regenerated with an added f projector that was set by agreement with VASP.", "r²SCAN binds monovalent Cu in oxides too weakly against divalent Cu and the metal, by about 0.1 eV for each Cu atom in our test against measurement. So it makes Cu₂O unstable against CuO and Cu, though the real one is stable. Pr's filled 4f level can really lie above the anions' bands, and narrow the gap greatly.", "r²SCAN puts Cu's and Ag's filled d levels too high, so such a compound's gap is typically 0.8 to 1.5 eV too narrow, and can close."], "caution": "Some of these results are doubtful; see the notes after them.", "structure": {"cell": {"a": 3.796, "c": 17.014}, "sites": [["Pr", "3a", 0, 0, 0], ["Cu", "3b", 0, 0, 0.5], ["O", "6c", 0, 0, 0.3944]], "relaxed_in": "r²SCAN", "starting_structure": "a measured one from the Crystallography Open Database"}, "values": {"net_doping_per_cm3": [1e+18, 1e+19, 1e+20, 1e+21], "seebeck_coefficient_microvolt_per_K": {"300 K": [760, 562, 364, 171], "600 K": [826, 628, 430, 232], "900 K": [862, 664, 466, 268]}, "seebeck_coefficient_with_scattering_by_density_of_states_microvolt_per_K": {"300 K": [744, 545, 347, 154], "600 K": [815, 617, 419, 224], "900 K": [850, 652, 453, 256]}, "seebeck_coefficient_by_axis_microvolt_per_K": {"a": {"300 K": [760, 562, 364, 170], "600 K": [825, 626, 428, 230], "900 K": [855, 657, 459, 260]}, "c": {"300 K": [758, 560, 362, 174], "600 K": [859, 660, 462, 272], "900 K": [973, 774, 577, 385]}}, "conductivity_over_relaxation_time_1e18_per_ohm_m_s": {"300 K": [0.01, 0.1, 1.0, 10], "600 K": [0.01, 0.1, 1.0, 9.9], "900 K": [0.0096, 0.096, 0.96, 9.5]}, "conductivity_over_relaxation_time_by_axis_1e18_per_ohm_m_s": {"a": {"300 K": [0.015, 0.15, 1.5, 15], "600 K": [0.014, 0.14, 1.4, 14], "900 K": [0.014, 0.14, 1.4, 13]}, "c": {"300 K": [0.0012, 0.012, 0.12, 1.2], "600 K": [0.0013, 0.013, 0.13, 1.3], "900 K": [0.0017, 0.017, 0.17, 1.8]}}, "fermi_level_below_the_valence_band_top_eV": {"300 K": [-0.17, -0.11, -0.05, 0.02], "600 K": [-0.39, -0.27, -0.15, -0.01], "900 K": [-0.62, -0.44, -0.26, -0.07]}, "conductivity_mass_in_electron_masses": {"300 K": [2.8, 2.8, 2.8, 2.8], "600 K": [2.8, 2.8, 2.8, 2.8], "900 K": [2.9, 2.9, 2.9, 3.0]}, "seebeck_mass_in_electron_masses": {"300 K": [7.9, 7.9, 7.8, 7.4], "600 K": [6.6, 6.6, 6.6, 6.3], "900 K": [5.8, 5.8, 5.8, 5.6]}, "highest_power_factor_over_relaxation_time_1e10_W_per_m_K2_s": {"300 K": 30, "600 K": 54, "900 K": 68}, "doping_at_that_power_factor_per_cm3": {"300 K": 1e+21, "600 K": 1e+21, "900 K": 1e+21}, "seebeck_coefficient_at_that_power_factor_microvolt_per_K": {"300 K": 171, "600 K": 232, "900 K": 268}, "gap_of_these_bands_eV": 3.71}, "ground_state": {"method": "r²SCAN", "program": "our DFT code", "energy_above_hull_meV_per_atom": 35, "magnetic_order_without_4f_moments": "none"}, "notes_on_the_results": {"notes": ["HSE06's levels were calculated at every k-point. A rough fit to them, from r²SCAN's bands, served only to choose the first of those k-points.", "The bands have a gap of 3.71 eV, against a gap of 2.58 eV in r²SCAN. The 4f electrons of Pr are held in the core. That leaves out their moments, which would scatter the carriers, and their levels, which may lie in the gap and trap them.", "These bands leave out spin–orbit coupling, which our DFT code can't give with the PAW files that we made to hold 4f in the core. It would change the coefficient wherever it splits or moves a band's edge. In VASP's r²SCAN, the bands have a gap of 2.54 eV with it, and a gap of 2.60 eV without.", "The sums count the calculated bands' states within 1.2 eV of the band edges, with BoltzTraP2's limit on the Fermi function's argument (fd._FD_XMAX) set to 60. For the second set, our script finds the mean squared velocity at each energy in bins of 0.005 meV, on up to eight randomly shifted k-meshes.", "BoltzTraP2 interpolated the bands from 264 k-points that symmetry leaves distinct, and misses further points near the edges by about 1 meV. As a check, the sums were repeated with those further points in the interpolation, with other random shifts. That changes the given tables of Seebeck coefficients and conductivities by 1% or less, with a coefficient's size taken as at least 86 μV/K and at most 500.", "The highest power factor is sought among the dopings of 10¹⁷ to 10²¹ per cm³ that give the coefficient the carriers' own sign, and leave the Fermi level within 0.5 eV of the gap. At 300, 600 and 900 K it is still rising at one of those limits."]}, "run_times": {"this_property": ["Our DFT code, r²SCAN single point with band energies, 6 runs (4 atoms, 196 k-points): from 4 s (bands at 63 k-points) to 9 s (bands at 181 k-points) on 4 vCPUs, summing to 34 s.", "Gaussian-process model of a hybrid's correction to the bands, 5 runs: 1 to 3 s each on 4 vCPUs, summing to 9 s.", "Our DFT code, HSE06 single point with band energies, 5 runs (4 atoms, 108 k-points, light settings): from 69 s (bands at 20 k-points) to 39 min (bands at 408 k-points) on 16 vCPUs, summing to 45 min.", "BoltzTraP2, band interpolation and Boltzmann transport, 2 runs (4 atoms, 4 bands): 15 s (304 irreducible k-points) and 22 s (264 irreducible k-points) on 4 vCPUs (AMD EPYC).", "BoltzTraP2, band interpolation and search for valleys (4 atoms, 4 bands, 264 irreducible k-points): 6 s on 4 vCPUs (AMD EPYC).", "Together these used 12 vCPU-hours."]}}